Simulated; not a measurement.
{"formula": "BiInO3", "space_group": "Pna2_1", "property": "Seebeck coefficient against doping and temperature", "of": {"carriers": "holes"}, "method": {"name": "Boltzmann equation at a constant relaxation time, on HSE06's bands with spin–orbit coupling, as our own script fitted them to its levels and r²SCAN's", "program": "The DFT code and BoltzTraP2 26.3.1", "known_error": "In our only tests with gaps over 1 eV in r²SCAN, on three oxides and TiCoSb, whose gaps reach 2.2 eV, it fell short of all 14 measured coefficients, typically by a third. Our checks add no k-points between the lines that a note describes, so a value can occasionally be off by several times what they show, above all where many bands cross near an edge, as in a supercell."}, "notes": ["Each mass is that of one parabolic band with as many holes and the same conductivity or Seebeck coefficient.", "The values without an axis are for grains of all orientations side by side.", "While one sign of carrier conducts, the coefficient depends on how the relaxation time changes with energy, and not on its length. The second set of values has scattering in proportion to the density of states, which in doped crystals missed measurements by more, nearly always falling short, and sometimes had the wrong sign.", "Doping only moves the Fermi level in the static crystal's bands, which is crude at 10²¹ per cm³. Phonon drag and polarons are left out, and whether the crystal can be so doped or so heated isn't calculated.", "The remaining notes are on the crystal's structure and ground state.", "With spin–orbit coupling a gap in r²SCAN is usually too narrow, so it needn't be nearer the real one than the gap without."], "caution": "Some of these results are doubtful; see the notes after them.", "values": {"net_doping_per_cm3": [1e+18, 1e+19, 1e+20, 1e+21], "seebeck_coefficient_microvolt_per_K": {"300 K": [765, 567, 369, 177], "600 K": [820, 621, 423, 224], "900 K": [842, 643, 445, 244]}, "seebeck_coefficient_with_scattering_by_density_of_states_microvolt_per_K": {"300 K": [721, 523, 328, 153], "600 K": [812, 613, 415, 222], "900 K": [846, 647, 449, 251]}, "seebeck_coefficient_by_axis_microvolt_per_K": {"a": {"300 K": [771, 573, 375, 184], "600 K": [831, 633, 434, 236], "900 K": [853, 655, 456, 256]}, "b": {"300 K": [767, 569, 371, 179], "600 K": [817, 619, 420, 220], "900 K": [836, 638, 439, 238]}, "c": {"300 K": [760, 562, 364, 172], "600 K": [815, 616, 418, 219], "900 K": [838, 639, 441, 241]}}, "conductivity_over_relaxation_time_1e18_per_ohm_m_s": {"300 K": [0.0088, 0.088, 0.88, 8.1], "600 K": [0.0069, 0.069, 0.68, 6.5], "900 K": [0.0057, 0.057, 0.56, 5.4]}, "conductivity_over_relaxation_time_by_axis_1e18_per_ohm_m_s": {"a": {"300 K": [0.0065, 0.065, 0.64, 6.1], "600 K": [0.0054, 0.054, 0.54, 5.2], "900 K": [0.0047, 0.047, 0.47, 4.6]}, "b": {"300 K": [0.0081, 0.081, 0.8, 7.5], "600 K": [0.0063, 0.063, 0.62, 6.0], "900 K": [0.0051, 0.051, 0.51, 4.8]}, "c": {"300 K": [0.012, 0.12, 1.2, 11], "600 K": [0.0089, 0.089, 0.88, 8.4], "900 K": [0.0072, 0.072, 0.71, 6.8]}}, "fermi_level_below_the_valence_band_top_eV": {"300 K": [-0.17, -0.11, -0.05, 0.02], "600 K": [-0.39, -0.27, -0.15, -0.02], "900 K": [-0.63, -0.45, -0.27, -0.08]}, "conductivity_mass_in_electron_masses": {"300 K": [3.2, 3.2, 3.2, 3.5], "600 K": [4.1, 4.1, 4.1, 4.3], "900 K": [5.0, 5.0, 5.0, 5.2]}, "seebeck_mass_in_electron_masses": {"300 K": [8.2, 8.2, 8.2, 7.9], "600 K": [6.3, 6.3, 6.2, 5.9], "900 K": [4.9, 4.9, 4.9, 4.7]}, "highest_power_factor_over_relaxation_time_1e10_W_per_m_K2_s": {"300 K": 26, "600 K": 33, "900 K": 32}, "doping_at_that_power_factor_per_cm3": {"300 K": 1e+21, "600 K": 1e+21, "900 K": 1e+21}, "seebeck_coefficient_at_that_power_factor_microvolt_per_K": {"300 K": 177, "600 K": 224, "900 K": 244}, "gap_of_these_bands_eV": 3.75}, "structure": {"cell": {"a": 5.965, "b": 5.624, "c": 8.436}, "sites": [["Bi", "4a", 0.062, 0.0049, 0], ["In", "4a", 0.0023, 0.5023, 0.2208], ["O", "4a", 0.0457, 0.611, 0.4619], ["O", "4a", 0.1671, 0.163, 0.2254], ["O", "4a", 0.2045, 0.197, 0.6427]], "relaxed_in": "r²SCAN", "starting_structure": "a calculated one from the Materials Project"}, "ground_state": {"method": "r²SCAN", "program": "dft", "energy_above_hull_meV_per_atom": 29, "magnetic_order": "none"}, "notes_on_the_results": {"notes": ["The bands are r²SCAN's, corrected by a fit to HSE06's own levels at 38 k-points. Near the edges the fit misses a point that is left out of it by about 3 meV, on average.", "The bands have a gap of 3.75 eV, against a gap of 3.06 eV in r²SCAN with spin–orbit coupling.", "Within 0.3 eV of their top, the valence bands have maxima at the zone-boundary point k = (0, 0.5, 0.5) (one valley, shared by 2 bands), at a point near k = (0.42, 0.24, 0) (2 valleys, 0.01 eV lower), at a point near k = (0.5, 0.17, 0) (2 valleys, 0.05 eV lower) and at a point near k = (0, 0, 0.31) (2 valleys, with one spin, 0.26 eV lower). Here k is in the reciprocal axes of the conventional cell. Valleys with a barrier of under 15 meV between them count as one. Where the coupling parts the spins, a valley that is named for a point may lie beside it. Where two bands cross, the interpolation can make the crossing look like a valley.", "The sums count the calculated bands' states within 1.2 eV of the band edges, with BoltzTraP2's limit on the Fermi function's argument (fd._FD_XMAX) set to 60. For the second set, our script finds the mean squared velocity at each energy in bins of 0.005 meV, on up to eight randomly shifted k-meshes.", "BoltzTraP2 interpolated the bands from 558 k-points that symmetry leaves distinct, and misses further points near the edges by about 1 meV. The crystal's lattice planes lie up to 8.4 Å apart, so each k-point near a band edge was put on a line of 12 across the zone, at right angles to those planes. As a check, the sums were repeated with lines of half as many, and with a Fourier series that is smoother from one line to the next, each time with other random shifts. That changes the given tables of Seebeck coefficients and conductivities by 3% or less, with a coefficient's size taken as at least 86 μV/K and at most 500.", "The highest power factor is sought among the dopings of 10¹⁷ to 10²¹ per cm³ that give the coefficient the carriers' own sign, and leave the Fermi level within 0.5 eV of the gap. At 300, 600 and 900 K it is still rising at one of those limits.", "The remaining notes are on the crystal's structure and ground state.", "Without spin–orbit coupling, a wide gap in r²SCAN of an oxide of Bi is typically within about 10% of the measured edge of absorption."]}, "run_times": {"this_property": ["r²SCAN+SOC single point with band energies, 12 runs (20 atoms, 36 k-points): from 27 s (bands at 10 k-points) to 3.9 min (bands at 75 k-points) on 16 vCPUs, summing to 18 min.", "Gaussian-process model of a hybrid's correction to the bands, 3 runs: 2 to 3 s each on 4 vCPUs (AMD EPYC), summing to 8 s.", "HSE06+SOC single point with band energies, 4 runs (20 atoms, 18 k-points, light settings): from 2.3 min (bands at 6 k-points) to 2.9 min (bands at 9 k-points) on 32 vCPUs (AMD EPYC), summing to 10 min.", "BoltzTraP2, band interpolation and Boltzmann transport, 3 runs (20 atoms, 22 bands): from 37 s (558 irreducible k-points) to 39 s (341 irreducible k-points) on 4 vCPUs (AMD EPYC), summing to 1.9 min.", "BoltzTraP2, band interpolation and search for valleys (20 atoms, 22 bands, 262 irreducible k-points): 5 s on 4 vCPUs (AMD EPYC).", "Together these used 11 vCPU-hours."]}}